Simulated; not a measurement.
{"formula": "SrNi2(PO4)2·2H2O", "space_group": "C2/m", "property": "relaxed structure and formation energy", "method": {"name": "r²SCAN+U (U = 2.4 eV on Ni)", "program": "dft", "known_error": "On oxides and halides with a U in our tests, it missed measured formation enthalpies by 0.03 eV per atom and volumes by 1% on average. Its competing phases and elements may have used any of our builds. Put on one zero, their energies agreed within 0.13 meV per atom in nine of ten, but about one magnetic run in fifty ended in another state."}, "notes": ["The hull is built from a list of measured and predicted phases of these elements, in the same method. Most of those were relaxed by a learned potential and then loosely by DFT, which in a few left the potential's cell as it was.", "The energies of the metals with a U, and of O₂, F₂ and Cl₂, each have a shift that is fitted to measured formation enthalpies.", "The formation energy leaves out zero-point energy, which matters with so much hydrogen.", "A label such as H1 counts that element's sites, in the structure's order.", "Our list of phases has no other structure of this formula, so none was compared.", "Its gap is called direct or indirect in the zone of the magnetic cell, which is twice as large as the crystal's primitive cell and folds its bands.", "In our tests on oxides of divalent Mn or Ni, the gap in r²SCAN with a U was mostly too narrow, by up to 1.8 eV.", "r²SCAN+U can choose the wrong magnetic order, or give one to a crystal that really has none."], "caution": "Some of these results are doubtful; see the notes after them.", "structure": {"cell": {"a": 8.923, "b": 6.009, "c": 7.401, "beta": 114.22}, "sites": [["Sr", "2a", 0, 0, 0], ["Ni", "4f", 0.25, 0.25, 0.5], ["H", "4i", 0.0753, 0, 0.6351], ["H", "4i", 0.2544, 0, 0.7907], ["P", "4i", 0.4127, 0, 0.2227], ["O", "4i", 0.1852, 0, 0.6393], ["O", "4i", 0.2969, 0, 0.0036], ["O", "4i", 0.2978, 0, 0.3367], ["O", "8j", 0.0203, 0.2879, 0.2747]], "relaxed_in": "r²SCAN+U (U = 2.4 eV on Ni)", "before_relaxation": {"source": "a measured one from the Crystallography Open Database", "space_group": "C2/m", "cell": {"a": 8.888, "b": 6.046, "c": 7.378, "beta": 114.17}, "sites": [["Sr", "2a", 0, 0, 0], ["Ni", "4f", 0.25, 0.25, 0.5], ["H", "4i", 0.077, 0, 0.61], ["H", "4i", 0.23, 0, 0.755], ["P", "4i", 0.4131, 0, 0.2215], ["O", "4i", 0.1779, 0, 0.6298], ["O", "4i", 0.2975, 0, 0.0027], ["O", "4i", 0.2992, 0, 0.3363], ["O", "8j", 0.0211, 0.2906, 0.2739]]}}, "values": {"formation_energy_eV_per_atom": -2.018, "energy_above_hull_meV_per_atom": 0, "band_gap_eV": 4.25, "gap_is_direct": true, "least_direct_gap_eV": 4.25, "density_g_per_cm3": 3.95, "volume_Å3_per_atom": 9.52, "magnetic_order": "antiferromagnetic", "kind_of_order_is_decided_in_this_method": true, "net_moment_μB_per_formula_unit": 0.0, "dimensions_of_bonding": 3, "is_polar": false, "nearest_neighbours_Å": {"H–O": 0.97, "P–O": 1.52, "Ni–O": 2.04, "Sr–O": 2.62}, "neighbours": {"Sr": "8 O (4 at 2.62, 2 at 2.64 and 2 at 2.80 Å)", "Ni": "6 O (2 at 2.04, 2 at 2.06 and 2 at 2.08 Å) [NiO₆ octahedron, angles 84 to 96°]", "H1": "1 O at 0.97 Å, facing 2 O at 2.15 Å (O–H···O 121°)", "H2": "1 O at 1.03 Å, facing 1 O at 1.46 Å (O–H···O 161°)", "P": "4 O (1 at 1.52, 2 at 1.55 and 1 at 1.57 Å)", "O1": "2 H at 0.97 and 1.03 Å (100° apart) and 2 Ni at 2.04 Å (Ni–O–Ni 95°)", "O2": "1 H at 1.46 Å (bonded to another atom), 1 P at 1.52 Å and 1 Sr at 2.64 Å", "O3": "1 P at 1.57 Å, 2 Ni at 2.08 Å and 1 Sr at 2.80 Å", "O4": "1 P at 1.55 Å, 1 Ni at 2.06 Å (P–O–Ni 127°) and 1 Sr at 2.62 Å"}, "shortest_distances_of_other_pairs_Å": {"Ni–Ni": 3.0, "Sr–Ni": 3.76}, "lowest_mixture_of_other_formulas": [{"formula": "Ni3(PO4)2·4H2O", "space_group": "P2_1/c", "share_of_atoms": 0.658, "formation_energy_eV_per_atom": -1.588, "structure_is_by_analogy": true}, {"formula": "Sr2Ni(PO4)2", "space_group": "P2_1/c", "share_of_atoms": 0.342, "formation_energy_eV_per_atom": -2.841, "structure_is_from": "the Materials Project"}], "energy_above_that_mixture_meV_per_atom": -2}, "measured": ["Measured at an unlisted temperature: a = 8.888 Å, b = 6.046 Å, c = 7.378 Å and β = 114.17° (Assani et al., Acta Crystallographica E, 2010; COD 2228586). The relaxed volume is 0.1% larger. In the measured cell, the relaxed fractional coordinates put every atom but H within 0.08 Å of its measured place, and every H within 0.27 Å. A measured place of H is often rough, above all where it was found with X-rays, which hardly see H and put it too near the atom that it is bonded to.", "Measured: volume 9.52 Å³/atom (296 K, diffraction)."], "notes_on_the_results": {"notes": ["DFT reaches this structure both by itself and after a learned potential has taken the relaxation's first steps. Its relaxation looked for no distortion of lower symmetry, except any that an order of spins or orbitals brings. A separate calculation of its harmonic phonons, in the same method, gave an imaginary mode. That may mean that the crystal would distort at 0 K, but in a metal or a magnet it can also be only an error of that calculation. These values are for the structure as given.", "Through its 8 O, Sr shares edges with 4 Ni and 2 P, and corners with 4 P. Through its 6 O, Ni shares edges with 2 Sr and 2 Ni, and corners with 4 P. Through its 4 O, P shares an edge with 1 Sr, and corners with 2 Sr and 4 Ni.", "The formation energy is relative to fcc Sr (ferromagnetic in r²SCAN, unlike the real metal; the moments lower that metal by about 8 meV per Sr atom), Ni's fitted energy, H₂ molecules, black P (measured enthalpies usually start from red P or else from white P, which lies higher) and O₂'s fitted energy.", "The relaxed crystal is itself among the listed phases, one from the Materials Project, and the Materials Project or the COD lists a sample in its space group.", "Occupations of the d shells' natural orbitals, out of 1 for each spin, with U = 2.4 eV on Ni: Ni, majority 1.00 × 5 and minority 1.00 × 3, 0.13, 0.12."]}, "run_times": {"relaxation_and_ground_state": ["r²SCAN+U single point, 8 runs (19 atoms): from 7 s (63 k-points, spin-polarised, light settings) to 22 s (63 k-points, spin-polarised) on 4 vCPUs (AMD EPYC), summing to 1.8 min.", "r²SCAN+U single point, 12 runs (spin-polarised): from 6 s (38 atoms, 36 k-points, light settings) to 24 s (38 atoms, 120 k-points) on 16 vCPUs (AMD EPYC), summing to 2.2 min.", "r²SCAN+U relaxation, 2 runs (19 atoms, spin-polarised, 7 steps): 13 s (63 k-points) and 13 s (45 k-points) on 16 vCPUs (AMD EPYC).", "r²SCAN+U single point with band energies, 2 runs (38 atoms, 120 k-points, spin-polarised): 19 s (bands at 11 k-points) and 32 s (bands at 70 k-points) on 16 vCPUs (AMD EPYC).", "Together these used 62 vCPU-minutes."]}}